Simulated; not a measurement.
{"material": "amorphous Ni₈₈P₁₂", "nominal_atomic_percent": {"Ni": 88, "P": 12}, "how_its_cells_were_made": "The learned potential PET-MAD-S 1.6 cooled 6 melts of about 100 atoms (starting temperature 1500 to 1700 K) at 17 to 19 K/ps, with its pressure corrected to DFT's, to 45% of their starting temperature, and then to 300 K in a few ps. VASP, in r²SCAN at one k-point, with collinear spin from a ferromagnetic start, then relaxed each glass's atoms and volume at 0 K. So fast a quench leaves more disorder than a real glass has, and the composition may really crystallise or unmix.", "cell": "Number 4 of 6. One cell's values scatter about the glass's.", "atoms_in_the_cell": {"Ni": 88, "P": 12}, "structure": {"method": "A learned potential's quench, relaxed in r²SCAN by VASP.", "cubic_cell_side_angstrom": 10.238, "positions_angstrom": {"Ni": [[0.68, 9.1, 9.28], [7.62, 2.05, 1.47], [8.46, 3.16, 3.4], [8.45, 5.51, 2.55], [2.75, 2.92, 3.79], [6.99, 4.8, 4.37], [1.88, 8.29, 7.35], [0.52, 3.69, 3.51], [7.59, 4.13, 0.16], [8.13, 5.96, 8.73], [9.74, 3.78, 9.28], [3.93, 5.8, 7.32], [1.33, 4.86, 0.04], [0.33, 10.02, 6.39], [0.1, 6.96, 8.69], [7.01, 6.43, 0.53], [10.1, 1.52, 2.68], [6.62, 0.29, 0.1], [6.01, 0.49, 2.53], [1.11, 4.0, 5.67], [1.99, 1.96, 6.46], [0.33, 9.68, 1.39], [4.48, 8.38, 7.45], [9.1, 4.35, 5.28], [5.23, 4.89, 1.01], [4.36, 0.75, 9.01], [2.53, 9.83, 5.31], [6.45, 10.15, 7.93], [5.53, 6.58, 5.22], [9.58, 7.5, 6.44], [3.3, 7.51, 5.33], [1.19, 7.36, 0.68], [8.87, 8.09, 0.17], [5.67, 2.61, 10.03], [4.25, 1.0, 4.15], [2.27, 0.23, 7.98], [3.67, 7.1, 1.36], [9.78, 7.67, 2.57], [5.86, 8.5, 1.37], [4.35, 2.51, 2.02], [3.57, 4.47, 9.69], [1.76, 2.77, 1.43], [9.89, 5.17, 7.3], [7.9, 3.81, 7.68], [7.47, 2.71, 5.62], [4.81, 6.81, 9.51], [8.8, 9.13, 8.01], [8.02, 0.87, 3.79], [3.44, 4.06, 5.82], [3.05, 8.68, 9.61], [10.03, 1.66, 0.38], [6.03, 6.43, 2.8], [10.22, 0.91, 8.43], [6.89, 7.98, 8.87], [4.26, 0.7, 6.67], [0.11, 6.18, 4.46], [1.66, 2.52, 9.05], [4.22, 0.1, 1.1], [7.72, 5.93, 6.39], [6.85, 8.31, 6.37], [2.97, 4.78, 1.87], [4.68, 4.48, 3.63], [8.21, 9.78, 1.91], [9.77, 1.84, 5.08], [6.14, 2.2, 7.6], [1.88, 7.67, 3.19], [1.62, 6.17, 6.41], [4.1, 8.89, 3.22], [8.59, 9.42, 5.26], [9.47, 5.82, 0.4], [6.54, 8.83, 3.88], [0.31, 9.67, 3.88], [0.76, 5.59, 2.23], [2.03, 0.6, 0.13], [9.69, 3.7, 1.42], [10.0, 2.8, 7.19], [8.36, 0.98, 6.9], [5.87, 4.7, 8.8], [5.78, 4.38, 6.39], [2.34, 5.35, 4.14], [1.88, 4.42, 7.88], [3.92, 2.96, 7.88], [6.4, 0.49, 5.49], [8.0, 1.93, 9.18], [6.12, 2.49, 3.69], [2.41, 6.51, 8.95], [8.12, 7.13, 4.41], [2.34, 0.65, 2.61]], "P": [[5.96, 6.52, 7.52], [1.06, 8.09, 5.24], [5.17, 9.05, 9.59], [2.45, 9.0, 1.49], [1.47, 1.3, 4.45], [3.97, 6.57, 3.45], [3.49, 2.31, 0.05], [4.81, 9.19, 5.35], [6.73, 4.04, 2.25], [8.8, 10.22, 9.97], [4.98, 2.49, 5.63], [7.71, 7.67, 2.2]]}}, "density": {"method": "The volume that VASP's r²SCAN gave after the learned potential's quench.", "known_error": "Against 31 measured amorphous metals it was 3% high on average, and its root-mean-square error in a change was 9%.", "g_per_cm3": 8.57}}